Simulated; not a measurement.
{"formula": "Au5Sn2Ge2", "space_group": "C2/m", "property": "electric field gradients and quadrupole couplings", "method": {"name": "r²SCAN", "program": "dft", "known_error": "These runs use's own PAW data, which differ from the ground state's."}, "notes": ["The gradients are for atoms at rest. Vzz is the tensor's principal value of largest size. A coupling is the size of eQVzz/h, for the isotope's tabulated quadrupole moment Q (Stone, IAEA, INDC(NDS)-0833, 2021). A site's number counts its element's sites in the structure's order.", "Spin–orbit coupling is left out, which can move the gradients at and beside Au and Sn. In our tests it moved some heavy elements' by next to nothing, and Bi's in Bi₂Se₃ by over half."], "caution": "Some of these results are doubtful; see the notes after them.", "values": {"sites": {"Au1": {"Vzz_1e21_V_per_m2": 24.3, "asymmetry": 0.0, "Vzz_axis": "at 71° to its shortest bond (to Ge)", "isotope": "197Au", "quadrupole_coupling_size_MHz": 321, "highest_NQR_line_MHz": 160}, "Au2": {"Vzz_1e21_V_per_m2": 13.0, "asymmetry": 0.49, "Vzz_axis": "along b", "isotope": "197Au", "quadrupole_coupling_size_MHz": 172, "highest_NQR_line_MHz": 89.3}, "Au3": {"Vzz_1e21_V_per_m2": -8.7, "asymmetry": 0.42, "Vzz_axis": "along b", "isotope": "197Au", "quadrupole_coupling_size_MHz": 115, "highest_NQR_line_MHz": 59.2}, "Sn": {"Vzz_1e21_V_per_m2": -6.31, "asymmetry": 0.92}, "Ge": {"Vzz_1e21_V_per_m2": -6.57, "asymmetry": 0.61, "isotope": "73Ge", "quadrupole_coupling_size_MHz": 31.1, "highest_NQR_line_MHz": 5.03}}}, "structure": {"cell": {"a": 13.233, "b": 4.452, "c": 8.568, "beta": 128.79}, "sites": [["Au", "2a", 0, 0, 0], ["Au", "4i", 0.1204, 0, 0.702], ["Au", "4i", 0.3593, 0, 0.7403], ["Sn", "4i", 0.3697, 0, 0.0887], ["Ge", "4i", 0.1215, 0, 0.3988]], "relaxed_in": "r²SCAN", "starting_structure": "a calculated one from the Alexandria database"}, "ground_state": {"method": "r²SCAN", "program": "dft", "energy_above_hull_meV_per_atom": 86, "magnetic_order": "none"}, "notes_on_the_results": {"notes": ["By Löwdin's projections in the DFT code, Au1's d orbitals hold 9.68 electrons, and dxy + dx²−y² − (dxz + dyz)/2 − dz² is −0.06, with z along the axis of Vzz; Au2's d orbitals hold 9.63 electrons, and dxy + dx²−y² − (dxz + dyz)/2 − dz² is −0.08, with z along the axis of Vzz; Au3's d orbitals hold 9.59 electrons, and dxy + dx²−y² − (dxz + dyz)/2 − dz² is 0.00, with z along the axis of Vzz. These counts move charge from anions to cations, so they compare only between sites with like neighbours, and to about 0.03 electron. A positive imbalance makes Vzz more positive, but uneven p orbitals, which aren't counted, often outweigh it.", "The gradient at Au1, Au2 and Au3 is less sure than the known error says. Those of linear gold(I) were 11 to 38% too small, and those of square-planar gold(III) up to 1.9 mm/s off, most of all where the measured one is near zero.", "At Sn and Ge, a coarser mesh of k-points may change the gradient by up to a quarter, or by 0.04 × 10²¹ V/m² where it is small.", "Where the asymmetry is near 1, Vzz's sign and axis say little."]}, "run_times": {"this_property": ["r²SCAN single point with electric field gradients (9 atoms, 2,160 k-points): 39 s on 16 vCPUs (Intel Xeon).", "r²SCAN single point with electric field gradients on a coarser k-mesh as a check (9 atoms, 1,080 k-points): 3.3 min on 4 vCPUs (Intel Xeon).", "r²SCAN single point (9 atoms, 480 k-points): 19 s on 16 vCPUs (AMD EPYC).", "Together these used 29 vCPU-minutes."]}}